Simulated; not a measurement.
{"what": "the Si 2p and O 1s XPS lines at a defect", "defect": "interstitial H", "place": "2.5 Å into the Si from interface 2, Si(001) under Si₄O₅N₂", "stack": "Si₄O₅N₂ on Si(001)", "series": ["XPS lines: interstitial H in a stack of Si₄O₅N₂ on Si(001), by its depth at interface 2, Si(001) under Si₄O₅N₂"], "model": "The clean cell has 236 atoms and is 11.5 × 11.5 Å in the plane. It repeats 18 Å of Si and 11 Å of amorphous Si₄O₅N₂, with no vacuum. In the plane the Si has r²SCAN's lattice constant (a = 5.444 Å). The film is one small, fully bonded network of about 2.4 g/cm³, which stands in for the glass. The channel's atoms with one, two and three bonds to O or N number 4, 4 and 1 at interface 1, and 4, 5 and 3 at interface 2. The cell is one of 48 networks that were annealed by switching bonds under a model of springs, with six H atoms on chosen sorts of site. The learned potential PET-MAD relaxed the lowest, and r²SCAN chose among eight for a low energy, a clean gap, a small field in the channel and a usual density. The cell was aged until 47 anneals and pushes with PET-MAD proposed nothing that r²SCAN put 0.01 eV lower. r²SCAN then relaxed its atoms and its period. A real interface has many local structures, and this is only one.", "method": "XPS binding energies by ΔSCF in VASP 6.6.1, with plane waves to 420 eV and PAW potentials, in the screened hybrid HSE06, the meta-GGA r²SCAN and the GGA PBEsol, each self-consistent. A binding energy is the total energy with one core electron taken from one atom, less the ground state's, with the atoms held. The valence electrons relax about the hole. The hole is spherical and has no spin, and the other core electrons are frozen, so there are no multiplets, spin–orbit splittings, satellites or widths. The structures were relaxed beforehand in our DFT code's HSE06. The runs have the one k-point (¼, ¼, ¼). The electron leaves the cell, and the hole's periodic images are removed by this study's own solution of Komsa and Pasquarello's model, with the layers' calculated optical permittivities. That leaves a lone hole at its nearest interface, with the thick layer on each side going on for ever, and with any layer of under 8.5 Å between them as it is. No layer has free carriers. The defect has the lowest form that a search found near its site, from starts that were built by rule or proposed by learned potentials. It's named as it was built, and its bonds show what it became. Only a few of the added and near atoms have a hole. Most near ones were picked for a bond to an added atom or for the largest change of their potential in our DFT code, so they aren't typical. Each charge has the spin that a search for lower electronic states found in our DFT code, and keeps it with the hole. Of the charges that stayed at the defect, those given are up to three that HSE06 has lowest as the Fermi level crosses the gap of Si, with the one at its top, and the neutral one of a bare O vacancy. None under −4 was tried, and those over +4 only for some impurities and added protons. The defect's own images are removed by that model too, with static permittivities, and its cell is lined up with the clean stack at the far atoms. The PAW files are H, N, O and Si_GW. VASP's warning from BRMIX comes once, as a charged cell's run starts from neutral atoms' densities, and is harmless there. Where mixing didn't settle, a run went on by direct minimisation, and any error from FEXCP is that first try's.", "known_errors": "Against measurements, this study's HSE06 values (r²SCAN's at metals) were off on average by 0.32 eV (28.4%) in 55 shifts of atoms at interfaces or defects (with the right sign in 50 of the 51 of 0.3 eV or more), 0.33 eV (12.1%) in 16 shifts between layers (with the right sign in 16 of the 16 of 0.3 eV or more) and 0.42 eV (42% of a typical shift of 1 eV) in 38 lines counted from another element's or from a metal's Fermi level. Our marks are 25% with nine right signs in ten for each of the first two groups, and 0.5 eV for the third. By those, the first misses. Without GeO₂'s values, whose miss led us to change Ge's PAW file, the first group was 0.29 eV (26.6%) off, and the first misses. 49 more measured values have no calculated one. A measured peak's assignment to a bonding is itself often inferred, and some were measured on another shell, as Ga's and Ge's 3d. Of the shifts in the first two groups, Si's 36 were 0.20 eV (10.8%) off; O's 12 were 0.50 eV (32.1%) off. As a test of the frozen core, HSE06's shifts between gas molecules were set against all-electron ΔSCF in PySCF: Si 2p was, on average over 5 shifts, 0.26 eV (12%) too large; O 1s was, on average over 15 shifts, 0.02 eV (1%) off. In r²SCAN, a cell of twice the area moved six shifts in three clean stacks by up to 0.04 eV (4% of a shift of 1 eV), and a 4 × 4 mesh of k-points by up to 0.01. A shift between two layers includes this model's interface dipole. Its error can only be judged from the band offsets, which have the functional's own error too. Over this study's defects the size checks average 0.02, 0.03 and 0.07 eV at charges 0, ±1 and ±2 (about 9, 3 and 6% of the initial-state changes), though far-reaching forms have none. At ±3 and ±4, where few have one, the correction for the defect's images averages 0.4 eV (25%). No higher charge has one, so those are the least sure. ", "notes": ["No value is given where the hole pulls an empty level under the filled ones, and draws electrons into it, which sudden photoemission need not do. That is so in r²SCAN and PBEsol for Si18 in charge +1."], "conventions": "A shift is positive where the binding energy is higher, and counts from a layer's mean line in the clean stack: Si 2p from that of the Si and O 1s from that of the amorphous Si₄O₅N₂. A mean line is that of the layer's regular inner atoms, with their mean initial state and the mean screening of up to three of them. A shift's initial-state part is that of the core's Kohn–Sham level in the ground state, and its final-state part is the rest, which comes from how the hole is screened. Each binding energy is calculated as a difference from the same line in a gas, and put on an absolute scale by the measured Si 2p at 107.3 eV in SiH₄ (as given in Ozaki, arXiv:1607.05544, 2016) and O 1s at 539.9 eV in H₂O (as given in Huang, J. Chem. Theory Comput., 20, 7990, 2024). A shift uses no measured value. The valence edge of Si is its bulk's, at the layer's middle in the clean stack, in each functional's own bands, and a crystal's includes spin–orbit coupling. Its distance from this cell's last filled level is our DFT code's, with r²SCAN's for PBEsol. A measurement from the Fermi level is higher by that level's height over the edge. An IAO charge is an atom's charge in our DFT code's intrinsic atomic orbitals, in HSE06, without the hole. Atoms keep their numbers in the clean stack. A depth counts from the plane that divides two layers, which an interface's own atoms can lie on either side of. Both interfaces are Si(001) under Si₄O₅N₂. Added atoms follow the last. A change is an atom's binding energy with the defect, less its own in the clean stack. Places in Å count from the defect's centre, with z across the layers. A size check is what a cell of twice the area, relaxed again, would add to a line's initial-state part, going by the potential at that atom in our DFT code's HSE06. The values don't include it.", "mean_lines_of_the_clean_stack": [{"line": "Si 2p", "layer": "Si", "inner_atoms": 81, "of_which_a_hole_counts_in_the_mean": 1, "shift_eV": "the zero", "Si 2p binding energy from the valence edge of Si, eV": {"HSE06": 99.16, "r²SCAN": 99.3, "PBEsol": 99.62}, "standard_deviation_of_their_initial_state_shifts_in_PBEsol_eV": 0.12, "slope_of_the_layer's_initial_state_shifts_along_z_in_PBEsol_eV_per_nm": 0.03, "part of the line that is screening by the other layers, in the continuum model, eV": 0.02}, {"line": "Si 2p", "layer": "amorphous Si₄O₅N₂", "inner_atoms": 14, "of_which_a_hole_counts_in_the_mean": 3, "shift_eV": {"HSE06": 3.64, "r²SCAN": 3.76, "PBEsol": 3.39}, "Si 2p binding energy from the valence edge of Si, eV": {"HSE06": 102.8, "r²SCAN": 103.06, "PBEsol": 103.01}, "standard_deviation_of_their_initial_state_shifts_in_PBEsol_eV": 0.24, "slope_of_the_layer's_initial_state_shifts_along_z_in_PBEsol_eV_per_nm": -0.26, "part of the line that is screening by the other layers, in the continuum model, eV": -0.2}, {"line": "O 1s", "layer": "amorphous Si₄O₅N₂", "inner_atoms": 17, "of_which_a_hole_counts_in_the_mean": 3, "shift_eV": "the zero", "O 1s binding energy from the valence edge of Si, eV": {"HSE06": 532.01, "r²SCAN": 532.35, "PBEsol": 532.5}, "standard_deviation_of_their_initial_state_shifts_in_PBEsol_eV": 0.14, "slope_of_the_layer's_initial_state_shifts_along_z_in_PBEsol_eV_per_nm": -0.26, "part of the line that is screening by the other layers, in the continuum model, eV": -0.19}], "the_same_atoms_in_the_clean_stack": [{"atom": "Si18", "place": "1.8 Å into the Si from interface 2", "bonds_angstrom": {"Si21": 2.399, "Si7": 2.414, "Si9": 2.436, "Si27": 2.452}, "iao_charge": -0.18, "Si 2p shift, eV": {"HSE06": 0.2, "r²SCAN": 0.18, "PBEsol": 0.16}, "parts_of_PBEsol's_shift_eV": {"initial_state": 0.14, "final_state": 0.02}}, {"atom": "O193", "place": "0.4 Å into the amorphous Si₄O₅N₂ from interface 2", "bonds_angstrom": {"Si156": 1.614, "Si7": 1.634}, "bond_angles_degrees": [149], "iao_charge": -0.89, "O 1s shift, eV": {"HSE06": -0.75, "r²SCAN": -0.76, "PBEsol": -0.73}, "parts_of_PBEsol's_shift_eV": {"initial_state": 0.05, "final_state": -0.78}}], "with_the_defect": [{"charge": "+1", "net_spin_moment_mu_B": 0, "Fermi levels at which our DFT code's HSE06 has it lowest of the charges that stayed at the defect, in eV over the valence edge of Si where that layer comes nearest, in a gap of 1.13 eV": [0.0, 0.72], "place": "1.0 Å into the Si from interface 2", "new_bonds_angstrom": {"Si7–H237": 1.65, "Si18–H237": 1.6}, "broken_bonds_angstrom": {"Si7–Si18": 3.2}, "atoms_with_a_hole": [{"atom": "Si18", "which": "bonded to the added H", "place": "2.1 Å into the Si from interface 2", "bonds_angstrom": {"H237": 1.603, "Si21": 2.361, "Si27": 2.426, "Si9": 2.433}, "iao_charge": 0.1, "Si 2p shift, eV": {"HSE06": 1.35}, "change_eV": {"HSE06": 1.14}, "size_check_eV": -0.02}, {"atom": "O193", "which": "2.6 Å from the defect's centre", "place": "0.4 Å into the amorphous Si₄O₅N₂ from interface 2", "bonds_angstrom": {"Si7": 1.591, "Si156": 1.626}, "bond_angles_degrees": [154], "iao_charge": -0.88, "O 1s shift, eV": {"HSE06": 0.18, "r²SCAN": 0.14, "PBEsol": 0.06}, "parts_of_PBEsol's_shift_eV": {"initial_state": 0.81, "final_state": -0.75}, "change_eV": {"HSE06": 0.93, "r²SCAN": 0.89, "PBEsol": 0.8}, "parts_of_PBEsol's_change_eV": {"initial_state": 0.76, "final_state": 0.04}, "size_check_eV": -0.01}], "near_atoms_angstrom": {"H237": [0.0, 0.0, 0.0], "Si18": [0.11, -1.19, 1.07], "Si7": [-0.24, 1.51, -0.63], "O201": [0.85, 1.48, -1.76], "O193": [-1.61, 1.41, -1.42], "Si9": [0.85, -2.91, -0.49], "Si17": [-0.09, 2.88, 1.25], "Si27": [-1.96, -0.98, 2.32], "Si21": [1.96, -0.85, 2.5], "O226": [0.27, -2.67, -1.98], "Si156": [-2.93, 0.64, -1.98], "O220": [-2.46, -0.81, -2.58], "O225": [3.23, 0.74, -1.59], "Si168": [2.23, 1.5, -2.59], "O219": [2.48, -2.92, -0.69], "Si13": [3.93, -0.86, 1.22], "Si20": [1.96, 2.86, 2.43]}, "PBEsol's initial-state changes of the near atoms' lines, with no hole, eV": {"Si18 2p": 0.99, "Si7 2p": 0.93, "O201 1s": 0.72, "O193 1s": 0.76, "Si9 2p": 0.42, "Si17 2p": 0.69, "Si27 2p": 0.38, "Si21 2p": 0.33, "O226 1s": 0.42, "Si156 2p": 0.42, "O220 1s": 0.4, "O225 1s": 0.38, "Si168 2p": 0.42, "O219 1s": 0.38, "Si13 2p": 0.31, "Si20 2p": 0.4}}, {"charge": "−1", "net_spin_moment_mu_B": 0, "Fermi levels at which our DFT code's HSE06 has it lowest of the charges that stayed at the defect, in eV over the valence edge of Si where that layer comes nearest, in a gap of 1.13 eV": [0.73, 1.13], "place": "0.7 Å into the Si from interface 2", "new_bonds_angstrom": {"Si18–H237": 1.57}, "broken_bonds_angstrom": {"Si18–Si21": 2.7}, "atoms_with_a_hole": [{"atom": "Si18", "which": "bonded to the added H", "place": "1.5 Å into the Si from interface 2", "bonds_angstrom": {"H237": 1.567, "Si7": 2.387, "Si9": 2.391, "Si27": 2.436}, "iao_charge": -0.05, "Si 2p shift, eV": {"HSE06": -0.27, "r²SCAN": -0.28, "PBEsol": -0.27}, "parts_of_PBEsol's_shift_eV": {"initial_state": -0.41, "final_state": 0.14}, "change_eV": {"HSE06": -0.48, "r²SCAN": -0.46, "PBEsol": -0.43}, "parts_of_PBEsol's_change_eV": {"initial_state": -0.54, "final_state": 0.11}, "size_check_eV": -0.02}, {"atom": "O193", "which": "3.2 Å from the defect's centre", "place": "0.5 Å into the amorphous Si₄O₅N₂ from interface 2", "bonds_angstrom": {"Si156": 1.613, "Si7": 1.646}, "bond_angles_degrees": [140], "iao_charge": -0.89, "O 1s shift, eV": {"HSE06": -1.17, "r²SCAN": -1.16, "PBEsol": -1.09}, "parts_of_PBEsol's_shift_eV": {"initial_state": -0.28, "final_state": -0.81}, "change_eV": {"HSE06": -0.43, "r²SCAN": -0.41, "PBEsol": -0.36}, "parts_of_PBEsol's_change_eV": {"initial_state": -0.33, "final_state": -0.03}, "size_check_eV": -0.01}], "near_atoms_angstrom": {"H237": [0.0, 0.0, 0.0], "Si18": [1.2, 0.58, 0.82], "Si9": [2.37, -1.2, -0.27], "O220": [-1.01, 0.81, -2.37], "Si27": [-0.45, 0.72, 2.6], "O226": [1.87, -1.17, -1.83], "Si15": [-2.53, 0.43, 1.45], "Si7": [1.23, 2.74, -0.19], "Si156": [-1.41, 2.24, -1.68], "O193": [-0.07, 2.99, -1.18], "N137": [-2.38, -1.52, -1.71], "Si5": [-3.03, -1.32, -0.07], "Si177": [-1.54, -0.6, -2.94], "Si6": [-2.82, 2.23, 0.1], "Si16": [1.57, -3.03, 1.23], "Si174": [1.44, -1.09, -3.38], "N127": [-0.2, -1.53, -3.56]}, "PBEsol's initial-state changes of the near atoms' lines, with no hole, eV": {"Si18 2p": -0.54, "Si9 2p": -0.55, "O220 1s": -0.32, "Si27 2p": -0.65, "O226 1s": -0.39, "Si15 2p": -0.38, "Si7 2p": -0.37, "Si156 2p": -0.31, "O193 1s": -0.33, "N137 1s": -0.24, "Si5 2p": -0.27, "Si177 2p": -0.24, "Si6 2p": -0.2, "Si16 2p": -0.28, "Si174 2p": -0.31, "N127 1s": -0.23}}], "agreement_of_the_functionals_on_the_changes": {"margin": 0.1, "all methods": {"on_each_atom's_sign": {"agree": 3, "disagree": 0}, "on_each_pair's_order": {"agree": 2, "disagree": 0, "too_close_to_tell": 1}}, "r²SCAN against HSE06": {"on_each_atom's_sign": {"agree": 3, "disagree": 0}, "on_each_pair's_order": {"agree": 2, "disagree": 0, "too_close_to_tell": 1}, "mean_difference": 0.0, "mean_absolute_difference_as_percent_of_the_mean_size": 4.3, "mean_absolute_difference_in_changes_between_atoms_as_percent_of_their_mean_size": 4.3}, "PBEsol against HSE06": {"on_each_atom's_sign": {"agree": 3, "disagree": 0}, "on_each_pair's_order": {"agree": 2, "disagree": 0, "too_close_to_tell": 1}, "mean_difference": -0.00333, "mean_absolute_difference_as_percent_of_the_mean_size": 13.6, "mean_absolute_difference_in_changes_between_atoms_as_percent_of_their_mean_size": 14.2}}, "median minutes for one hole on 32 CPUs, with each functional starting from the last one's orbitals": {"PBEsol": 2.6, "r²SCAN": 3.6, "HSE06": 15.3}, "run_times": ["single points of the ground state in VASP, in PBEsol, then r²SCAN, then HSE06, 3 runs (236 to 237 atoms): 1,566 to 1,782 s each on 32 vCPUs (AMD EPYC, Intel Xeon).", "single points with a core hole in VASP, in PBEsol, then r²SCAN, then HSE06, 13 runs (236 to 237 atoms): 923 to 1,903 s each on 32 vCPUs (AMD EPYC, Intel Xeon)."]}